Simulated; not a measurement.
{"formula": "CsNaTlSb", "space_group": "R3m", "property": "spin–orbit splittings at the band edges", "method": {"name": "r²SCAN with spin–orbit coupling", "program": "dft", "known_error": "In our tests on 11 semiconductors with no atom heavier than tellurium, r²SCAN's split-off energies were typically 5% under the measured ones (in Carrier and Wei, arXiv:cond-mat/0403409), while its gaps are usually too narrow, and its spin splittings have had only one test against measurement (Sakano et al., arXiv:1205.3005)."}, "notes": ["The bands, and so the gap, were made self-consistent with spin–orbit coupling, with no atom moved.", "Coordinates of k are in the reciprocal axes of the conventional cell.", "The remaining notes are on the crystal's structure and ground state.", "Without spin–orbit coupling, a narrow gap in r²SCAN+rVV10 of a compound of Sb, Te, Hg or Tl can be too wide as well as too narrow.", "With spin–orbit coupling a gap in r²SCAN+rVV10 is usually too narrow, so it needn't be nearer the real one than the gap without."], "values": {"r²SCAN_gap_without_the_coupling_eV": 0.92, "r²SCAN_gap_with_the_coupling_eV": 0.63, "valence_top_at": "near k = (0.07, 0.06, 1.48)", "conduction_bottom_at": "near k = (0.29, 0, 0.35)", "valence_spin_splitting_meV": 220, "conduction_spin_splitting_meV": 250}, "structure": {"cell": {"a": 5.186, "c": 20.263}, "sites": [["Cs", "3a", 0, 0, 0], ["Na", "3a", 0, 0, 0.4734], ["Tl", "3a", 0, 0, 0.2104], ["Sb", "3a", 0, 0, 0.8005]], "relaxed_in": "r²SCAN+rVV10", "starting_structure": "a calculated one from the Alexandria database"}, "ground_state": {"method": "r²SCAN+rVV10", "program": "dft", "energy_above_hull_meV_per_atom": 38, "magnetic_order": "none"}, "notes_on_the_results": {"notes": ["Without the coupling, neither edge is a threefold level that lies clear of the other bands, so no split-off energy is given.", "Spins at the valence edge: the band's two branches lie 217 meV apart. The edge lies 0.160 Å⁻¹ from the zone-boundary point k = (0, 0, 1.5), where time reversal makes them meet, and 450 meV higher than the band there. That is more than the splitting, so the edge has been moved by something else, and no linear coefficient describes it. Close to that point the band's branches part by 2αk, with α of 0.43 eV Å across [0 0 1] and next to nothing along it, which doesn't count as the edge's.", "Spins at the conduction edge: the band's two branches lie 246 meV apart. The edge is a valley away from the k-points at which time reversal makes them meet, so it has no linear coefficient. Of such points the band comes nearest to the edge at the zone-boundary point k = (0, 0, 1.5), 255 meV higher, near which its branches part by 2αk, with α of 1.97 eV Å across [0 0 1] and next to nothing along it."]}, "run_times": {"this_property": ["r²SCAN single point, 2 runs (4 atoms): 6 s (245 k-points) and 9 s (108 k-points) on 4 vCPUs (Intel Xeon).", "r²SCAN single point with band energies, 3 runs (4 atoms, 196 k-points): from 9 s (bands at 41 k-points) to 15 s (bands at 100 k-points) on 4 vCPUs (Intel Xeon), summing to 33 s.", "r²SCAN+SOC single point with band energies (4 atoms, 108 k-points, with a search for the band edges over many further k-points): 25 s on 16 vCPUs (Intel Xeon).", "Together these used 9.9 vCPU-minutes."]}}